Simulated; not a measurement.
{"film": "amorphous In–Ga–Zn oxide (In:Ga:Zn = 2:1:2)", "defect": "an added water molecule", "series": "Water molecules in amorphous In–Ga–Zn oxide (In:Ga:Zn = 2:1:2), from site to site", "method": "Plane-wave PAW DFT in our DFT code, at the one k-point (¼, ¼, ¼) and at the film's own fixed lattice. r²SCAN found the structures, with the middle of a smooth cutoff at 330 eV in the searches and then at 540 eV. HSE06, DD-PBE0 and HISS are single points at those structures, at 510 eV. DD-PBE0 has 1/ε∞ = 0.265 of exact exchange, by the film's calculated ε∞, and HISS is a double range-separated hybrid. An even number of electrons was relaxed without spin, and then tested for a lower magnetic state in r²SCAN, but not in the hybrids. \"HSE06, relaxed\" is no single point, but has each structure converged again in HSE06. At each charge DFT relaxed starting structures about the site. Where a first round of those gave a form of the wanted sort, with an even number of electrons, a learned potential proposed more. The lowest form of that sort was taken, which needn't be the lowest in the cell. Where hops were searched, it then settled, step by step, into any lower minimum that it reaches with its charge kept, either over less than 0.2 eV or, if that minimum is no hop away, by a way no higher than its lowest hop. The film wasn't annealed about it. Only the neutral molecule was searched, whole or split into two hydroxyls. For those, each H in turn was also tried on every O within 6 Å of the chosen one, so they needn't be neighbours. The first starts lay within about 3.5 Å of the chosen O, and were followed wherever they relaxed to. No dispersion correction was added, which would lower a molecule's energy in the film. Its turning and rattling are treated as harmonic vibrations, which is crude in a wide void. A formation energy counts from the free molecule at rest. The edges are from a 2×2×2 mesh through Γ. Electrons that spread over more than a quarter of the atoms are the band's, and give no value. Atoms' charges and spins, lengths and harmonic wavenumbers are r²SCAN's, the last with all but the defect's own atoms held. A free energy adds the ideal gases, those atoms' modes and an O₂'s spin states, less the chosen O's three modes for each O of the film that those atoms include or replace, and no other change in the film's vibrations or edges. To see whether the glass itself had relaxed, each of r²SCAN's forms was undone and relaxed, which can miss a gain. A form one hop away wasn't, and may include one. It's the end of a hop that was recorded, and others may end lower. In, Ga and Zn count as bonded to O, F or N within 2.65, 2.35 and 2.5 Å, and to Cl within 0.35 more. Two anions are bonded within 2.1 Å, or 2.3 with Cl. A metal's count of O leaves out an added O₂. Its bond to O is broken or made if it passes that length by 0.15 Å on both sides. Coordinates are in Å from the middle of the defect's anions, or from the O that has most of a lone hole, as are a form's distances to the chosen site and to other forms. The film's change leaves out any atom that is added or taken out, with its bonds.", "film's_making": "The film is modelled by 7 cubic, periodic and stoichiometric cells of 161 atoms, with no surface and no hydrogen of their own. A learned potential cooled each from a melt, at 10 K/ps from 1,900 to 700 K, at no pressure. 1 more of this film's cells was dropped for beginning to crystallise. r²SCAN relaxed the cells to zero pressure, though a cube keeps a shear stress of about 1 GPa, and aged them: it put a vacancy (neutral, and +2) or a proton at each O, or a hydride beside each metal atom, relaxed, undid that and relaxed again, and kept any form that was over 0.04 eV lower with no O–O or metal–metal bond. A wider search can still find lower ones. A sputtered or ALD film isn't made so, and its structure may differ.", "known_errors": "At 30 sites of ten such defects in three compositions, r²SCAN's search was repeated with up to twice the starts and other random shakes. Of their 55 forms, 51 kept their energy within 0.05 eV. The other four differed by 0.3 to 0.5 eV (20 to 35% of r²SCAN's mean gap), two each way, so a search can miss a lower form. In cells four times as large, relaxed again in r²SCAN at the lower cutoff and with no new search, 55 formation energies moved by 0.13 eV, and 39 levels by 0.12 (root mean squares; both about 9% of that gap). Those of charged added O, of two holes and of two trapped electrons moved by up to 0.5. At the same structures, 16 r²SCAN levels differed in VASP by 0.04 eV, and 47 formation energies by 0.08 (root mean squares; 3 and 6% of that gap).", "lab_check": "No energy or level of this defect in an amorphous film was compared with a measurement, so those and their trends with composition are unchecked. In crystals, the enthalpies of making Zn(OH)₂, GaOOH and In(OH)₃ from their metals' oxides and water vapour were compared with measured ones, at 298 K and with r²SCAN's harmonic modes. HSE06's were 20% off (0.14 eV for each H₂O; a root mean square), within our bar of 0.2 eV, DD-PBE0's 19%, HISS's 18% and r²SCAN's 6%. HSE06's changes between metals were off by 97% of the measured changes (0.2 eV), which misses our bar of 50%, mostly as it binds GaOOH's water too weakly. The other hybrids' were about as far off, and r²SCAN's by 25%.", "cell": {"atoms": "In28 Ga14 Zn28 O91", "side_Å": 12.69, "film's_density_g/cm³": 6.03}, "site": "cell 7, site 152, an O that was chosen beside its cell's widest void, though its defect then led to a lower form of the cell", "cell's_gap_eV": {"r²SCAN": 1.14, "HSE06": 2.25, "DD-PBE0": 3.08, "HISS": 3.19, "HSE06, relaxed": 2.31}, "charges": [{"charge": "0", "starting_structures": "186", "it_is": "two hydroxyls", "its_anions": [{"atom": "O", "its_metals_(and_how_many_O_each_has)": "Ga at 1.85 Å (4 O), Zn at 1.97 Å (4 O)", "Bader_charge_e": -1.3}, {"atom": "O", "its_metals_(and_how_many_O_each_has)": "Zn at 2.01 Å (4 O), In at 2.13 Å (6 O)", "Bader_charge_e": -1.27}], "hydrogen": [{"nearest_O_Å": 0.986, "next_O_Å": 1.89, "between_those_O_Å": 2.79, "nearest_O's_metals": "Ga at 1.85 Å (4 O), Zn at 1.97 Å (4 O)", "other_H_Å": 5.816, "Bader_charge_e": 0.63}, {"nearest_O_Å": 0.966, "next_O_Å": 2.23, "between_those_O_Å": 3.11, "nearest_O's_metals": "Zn at 2.01 Å (4 O), In at 2.13 Å (6 O)", "other_H_Å": 5.816, "Bader_charge_e": 0.58}], "from_the_chosen_site_Å": 8.12, "film's_change": {"furthest_move": "O by 1.02 Å", "move_over_0.5_Å": "9 O, 3 In and 1 Zn", "bonds_broken": "5 In–O and 2 Zn–O", "bonds_made": "4 In–O, 1 Ga–O and 2 Zn–O"}, "its_own_atoms'_wavenumbers_cm⁻¹": [3717, 3318, 1092, 839, 701, 568, 520, 443, 388, 339, 219, 179], "formation_energy_eV": {"r²SCAN": -1.13, "HSE06": -0.81, "DD-PBE0": -0.84, "HISS": -0.91, "HSE06, relaxed": -0.8}, "to_add_for_a_free_energy_eV": {"against": "0.01 bar of H₂O"}, "lowest_form_of_the_other_sort": {"it_is": "a whole molecule", "its_anions": [{"atom": "O", "its_metals_(and_how_many_O_each_has)": "In at 2.30 Å (5 O)", "Bader_charge_e": -1.28}], "hydrogen": [{"nearest_O_Å": 1.0, "next_O_Å": 1.63, "between_those_O_Å": 2.6, "nearest_O's_metals": "In at 2.30 Å (5 O)", "other_H_Å": 1.631, "Bader_charge_e": 0.63}, {"nearest_O_Å": 0.994, "next_O_Å": 1.73, "between_those_O_Å": 2.7, "nearest_O's_metals": "In at 2.30 Å (5 O)", "other_H_Å": 1.631, "Bader_charge_e": 0.63}], "from_the_chosen_site_Å": 2.58, "film's_change": {"furthest_move": "O by 0.49 Å", "bonds_broken": "1 In–O"}, "its_own_atoms'_wavenumbers_cm⁻¹": [3153, 3008, 1602, 1009, 904, 758, 328, 248, 231], "formation_energy_eV": {"r²SCAN": -0.66, "HSE06": -0.36, "DD-PBE0": -0.39, "HISS": -0.52, "HSE06, relaxed": -0.36}, "to_add_for_a_free_energy_eV": {"against": "0.01 bar of H₂O", "100 °C": 0.85}}}], "two_hydroxyls_over_the_whole_molecule_eV": {"r²SCAN": -0.47, "HSE06": -0.45, "DD-PBE0": -0.46, "HISS": -0.38, "HSE06, relaxed": -0.44}, "notes": ["Adding this defect and undoing it lowered the cell by 0.33 eV in r²SCAN, so the search began again from the lower cell, in which the chosen O may have moved, and all values are counted from that.", "At charge 0, a lower form of at least one sort was kept from the search before that. Its film's change may include the difference between the two cells."], "note_on_the_runs": "A run of rough relaxations has up to four, with the time of all and the steps of the longest.", "run_times": ["rough r²SCAN relaxations of a search, in our DFT code, 101 runs (161 to 164 atoms): 68 to 2,007 s each on 4 vCPUs (AMD EPYC, AMD EPYC 9755, Intel Xeon).", "relaxations with a learned potential, and not DFT, 2 runs (164 atoms): 6 s each on one shared H100.", "r²SCAN relaxation and single point, in our DFT code, 3 runs (161 to 164 atoms): 274 to 343 s each on 8 vCPUs (AMD EPYC 9755, Intel Xeon).", "single points in HSE06, DD-PBE0, HISS, with the search for lower states, in our DFT code, 3 runs (161 to 164 atoms): 38 to 60 s each on one H100.", "HSE06 relaxation and single point, in our DFT code, 3 runs (161 to 164 atoms): 23 to 35 s each on one H100.", "r²SCAN force constants by finite differences, in our DFT code, 3 runs (161 to 164 atoms): 381 to 1,300 s each on 8 vCPUs (AMD EPYC 9755, Intel Xeon).", "the molecule H₂O in each method, with its modes, in our DFT code (3 atoms): 156 s on 8 vCPUs (AMD EPYC).", "rough r²SCAN relaxations of a search, in our DFT code (161 atoms): 15 s on one H100.", "single points in r²SCAN, HSE06, DD-PBE0, HISS, with the search for lower states, in our DFT code (161 atoms): 122 s on one H100.", "single points in HSE06, with the search for lower states, in our DFT code (161 atoms): 36 s on one H100.", "r²SCAN relaxation and single point, in our DFT code (161 atoms): 20 s on one H200."]}